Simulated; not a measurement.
{"formula": "Y4PtBi", "space_group": "P2_1/m", "property": "plasma frequency and Fermi velocity", "method": {"name": "r²SCAN", "program": "The DFT code and BoltzTraP2 26.3.1", "known_error": "In our tests on 28 metals, its plasma frequencies missed the measured ones by 13% in the median and were mostly too high, most of all in the magnets Fe and FeSn, at 1.7 and 2.6 times the measured."}, "notes": ["BoltzTraP2 interpolated the bands from 4956 irreducible k-points. The sums over the Fermi surface are at 300 K, without spin–orbit coupling. The plasma frequency is Drude's, unscreened. All electrons are taken to have one mean free path λ, which isn't calculated. Correlations that make electrons heavier are left out.", "These are the figures of the magnetic order that is given, and can change much with that order."], "structure": {"cell": {"a": 6.235, "b": 6.641, "c": 8.761, "beta": 109.88}, "sites": [["Y", "2e", 0.0627, 0.25, 0.3988], ["Y", "2e", 0.1011, 0.25, 0.8884], ["Y", "4f", 0.4953, 0.0006, 0.2963], ["Pt", "2e", 0.7679, 0.25, 0.5714], ["Bi", "2e", 0.6992, 0.25, 0.0443]], "relaxed_in": "r²SCAN", "starting_structure": "a calculated one from the Alexandria database"}, "values": {"plasma_frequency_eV": 0.89, "rms_fermi_velocity_1e5_m_per_s": 1.59, "resistivity_times_mean_free_path_1e-16_ohm_m2": 112, "lowest_plasma_frequency_eV": 0.65, "highest_plasma_frequency_eV": 1.14, "resistivity_times_mean_free_path_along_best_axis_1e-16_ohm_m2": 79.0, "resistivity_times_mean_free_path_along_worst_axis_1e-16_ohm_m2": 168}, "ground_state": {"method": "r²SCAN", "program": "dft", "energy_above_hull_meV_per_atom": 64, "magnetic_order": "antiferromagnetic"}, "notes_on_the_results": {"notes": ["The plasma frequency is 1.14 eV normal to the bc plane, 0.82 along b and 0.65 along c, with a root mean square of 0.89. On their own k-mesh, these sums have 0.34 states per eV and atom at the Fermi level.", "The resistivity times λ is 79.0 × 10⁻¹⁶ Ω m² normal to the bc plane, 124 along b and 168 along c, with a harmonic mean of 112.", "The remaining notes are on the crystal's structure and ground state.", "Each spin is spread over several atoms or lies between them. The spin density's absolute value adds up to 0.83 μB per formula unit, and the moments within atomic spheres, without their signs, to 0.19. The state that counts as parallel spins has a net moment of 0.30 μB per formula unit, though part of that state's own spin density is opposed, so that its absolute value adds up to 0.46. DFT often gives a metal weak moments that the real one lacks, so this one's may not be real.", "Spin–orbit coupling takes the ground state's density of states at the Fermi level from 0.44 to 0.54 per eV per atom. The coupling's change in the states at the Fermi level is only rough, above all near a band's edge, since its tetrahedra aren't corrected for the bands' curvature."]}, "run_times": {"this_property": ["r²SCAN single point with band energies, 28 runs (24 atoms, 144 k-points, spin-polarised): from 4.0 min (bands at 39 k-points) to 19 min (bands at 320 k-points) on 16 vCPUs (Intel Xeon), summing to 3.7 h.", "BoltzTraP2, band interpolation and Boltzmann transport, 5 runs (24 atoms, 24 bands): from 4 s (39 irreducible k-points) to 16 s (1,743 irreducible k-points) on 4 vCPUs (AMD EPYC), summing to 48 s.", "BoltzTraP2, band interpolation and Boltzmann transport (24 atoms, 24 bands, 4,956 irreducible k-points): 73 s on 32 vCPUs (AMD EPYC).", "Together these used 59 vCPU-hours."]}}